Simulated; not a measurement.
{"formula": "BaFeCr2O8", "space_group": "C2/m", "property": "infrared spectrum", "method": {"name": "r²SCAN+U (U = 2.5 eV on Fe and 1 eV on Cr), from the harmonic vibrations at Γ and the Born charges, with those charges from Berry phases, and with the electronic permittivity in HSE06", "program": "dft", "known_error": "In our tests of r²SCAN on 200 measured infrared and Raman lines of 41 crystals, half of the frequencies were within 1.6% and nine in ten within 7%, soft ones worst, but no intensity was compared with a measurement; none of those tests was on a magnet."}, "notes": ["In our tests HSE06's electronic permittivity was 5% below the measured one in MnO, and 7 to 25% below PBEsol+U's in four oxides.", "By symmetry, the optical modes are 9Ag + 6Bg, seen in Raman spectra alone; and 7Au + 11Bu, seen in infrared spectra alone.", "Only a few kinds of bond are examined in naming a mode's motion, so it may also stretch others.", "The lines are at their harmonic, transverse frequencies. Stability away from Γ wasn't calculated. Intensities are areas, averaged over directions and for a mole of the formula as it's written. A relative one has the largest as 100, and is null where symmetry forbids the line. Brackets give the direction of the field that is absorbed. Only the main shares of the kinetic energy are given.", "The remaining notes are on the crystal's structure and ground state.", "In our tests on oxides, the gap in r²SCAN with a U missed measured ones by 0.5 eV on average, and was about as often too wide as too narrow.", "r²SCAN+U can choose the wrong magnetic order, or give one to a crystal that really has none."], "caution": "The crystal's structure or ground state is in some doubt; see the notes after the results.", "values": {"infrared_active_lines": 18, "strongest_line_cm-1": 847, "its_intensity_km_per_mol": 2875, "total_intensity_km_per_mol": 7799, "highest_polar_longitudinal_frequency_cm-1": 978, "lines": [{"frequency_cm-1": 34, "symmetry": "Au (∥ b)", "relative_intensity": 0, "raman_active": false, "kinetic_energy": "Ba 48%, O 40%"}, {"frequency_cm-1": 61, "symmetry": "Bu (⊥ b)", "relative_intensity": 2, "raman_active": false, "kinetic_energy": "Ba 64%, O 15%"}, {"frequency_cm-1": 98, "symmetry": "Bg", "relative_intensity": null, "raman_active": true, "kinetic_energy": "O 94%", "motion": "turns CrO₄ groups"}, {"frequency_cm-1": 114, "symmetry": "Ag", "relative_intensity": null, "raman_active": true, "kinetic_energy": "O 65%, Cr 35%", "motion": "shifts CrO₄ groups"}, {"frequency_cm-1": 119, "symmetry": "Bu (⊥ b)", "relative_intensity": 3, "raman_active": false, "kinetic_energy": "O 53%, Ba 32%"}, {"frequency_cm-1": 120, "symmetry": "Bg", "relative_intensity": null, "raman_active": true, "kinetic_energy": "O 63%, Cr 37%", "motion": "shifts CrO₄ groups"}, {"frequency_cm-1": 127, "symmetry": "Au (∥ b)", "relative_intensity": 0, "raman_active": false, "kinetic_energy": "O 73%, Ba 15%", "motion": "turns CrO₄ groups"}, {"frequency_cm-1": 137, "symmetry": "Ag", "relative_intensity": null, "raman_active": true, "kinetic_energy": "O 56%, Cr 44%", "motion": "shifts CrO₄ groups"}, {"frequency_cm-1": 169, "symmetry": "Bu (⊥ b)", "relative_intensity": 3, "raman_active": false, "kinetic_energy": "Ba 38%, O 35%, Fe 21%"}, {"frequency_cm-1": 192, "symmetry": "Au (∥ b)", "relative_intensity": 8, "raman_active": false, "kinetic_energy": "O 72%, Fe 18%", "motion": "turns CrO₄ groups"}, {"frequency_cm-1": 195, "symmetry": "Bg", "relative_intensity": null, "raman_active": true, "kinetic_energy": "O 100%", "motion": "turns CrO₄ groups"}, {"frequency_cm-1": 221, "symmetry": "Au (∥ b)", "relative_intensity": 12, "raman_active": false, "kinetic_energy": "O 49%, Fe 48%"}, {"frequency_cm-1": 224, "symmetry": "Bu (⊥ b)", "relative_intensity": 5, "raman_active": false, "kinetic_energy": "Fe 76%"}, {"frequency_cm-1": 254, "symmetry": "Ag", "relative_intensity": null, "raman_active": true, "kinetic_energy": "O 79%, Cr 21%", "motion": "turns CrO₄ groups"}, {"frequency_cm-1": 282, "symmetry": "Bu (⊥ b)", "relative_intensity": 4, "raman_active": false, "kinetic_energy": "Fe 56%, O 36%", "motion": "stretches Fe–O"}, {"frequency_cm-1": 361, "symmetry": "Bg", "relative_intensity": null, "raman_active": true, "kinetic_energy": "O 98%", "motion": "bends CrO₄ groups"}, {"frequency_cm-1": 361, "symmetry": "Bu (⊥ b)", "relative_intensity": 0, "raman_active": false, "kinetic_energy": "O 98%", "motion": "bends CrO₄ groups"}, {"frequency_cm-1": 366, "symmetry": "Ag", "relative_intensity": null, "raman_active": true, "kinetic_energy": "O 100%", "motion": "bends CrO₄ groups"}, {"frequency_cm-1": 381, "symmetry": "Au (∥ b)", "relative_intensity": 0, "raman_active": false, "kinetic_energy": "O 91%", "motion": "bends CrO₄ groups"}, {"frequency_cm-1": 392, "symmetry": "Bu (⊥ b)", "relative_intensity": 0, "raman_active": false, "kinetic_energy": "O 79%, Cr 20%", "motion": "bends CrO₄ groups"}, {"frequency_cm-1": 393, "symmetry": "Bg", "relative_intensity": null, "raman_active": true, "kinetic_energy": "O 87%", "motion": "bends CrO₄ groups"}, {"frequency_cm-1": 394, "symmetry": "Ag", "relative_intensity": null, "raman_active": true, "kinetic_energy": "O 79%, Cr 21%", "motion": "bends CrO₄ groups"}, {"frequency_cm-1": 417, "symmetry": "Au (∥ b)", "relative_intensity": 0, "raman_active": false, "kinetic_energy": "O 79%, Cr 19%", "motion": "bends CrO₄ groups"}, {"frequency_cm-1": 434, "symmetry": "Ag", "relative_intensity": null, "raman_active": true, "kinetic_energy": "O 88%", "motion": "bends CrO₄ groups"}, {"frequency_cm-1": 438, "symmetry": "Bu (⊥ b)", "relative_intensity": 3, "raman_active": false, "kinetic_energy": "O 76%, Cr 19%", "motion": "bends CrO₄ groups"}, {"frequency_cm-1": 785, "symmetry": "Bg", "relative_intensity": null, "raman_active": true, "kinetic_energy": "O 59%, Cr 41%", "motion": "stretches Cr–O antisymmetrically"}, {"frequency_cm-1": 847, "symmetry": "Au (∥ b)", "relative_intensity": 100, "raman_active": false, "kinetic_energy": "O 65%, Cr 35%", "motion": "stretches Cr–O antisymmetrically"}, {"frequency_cm-1": 850, "symmetry": "Bu (⊥ b)", "relative_intensity": 55, "raman_active": false, "kinetic_energy": "O 94%", "motion": "stretches Cr–O"}, {"frequency_cm-1": 854, "symmetry": "Ag", "relative_intensity": null, "raman_active": true, "kinetic_energy": "O 93%", "motion": "stretches Cr–O"}, {"frequency_cm-1": 895, "symmetry": "Bu (⊥ b)", "relative_intensity": 53, "raman_active": false, "kinetic_energy": "O 70%, Cr 30%", "motion": "stretches Cr–O antisymmetrically"}, {"frequency_cm-1": 926, "symmetry": "Ag", "relative_intensity": null, "raman_active": true, "kinetic_energy": "O 75%, Cr 25%", "motion": "stretches Cr–O antisymmetrically"}, {"frequency_cm-1": 953, "symmetry": "Bu (⊥ b)", "relative_intensity": 20, "raman_active": false, "kinetic_energy": "O 71%, Cr 29%", "motion": "stretches Cr–O antisymmetrically"}, {"frequency_cm-1": 965, "symmetry": "Ag", "relative_intensity": null, "raman_active": true, "kinetic_energy": "O 67%, Cr 33%", "motion": "stretches Cr–O antisymmetrically"}]}, "structure": {"cell": {"a": 8.575, "b": 5.506, "c": 7.751, "beta": 95.17}, "sites": [["Ba", "2a", 0, 0, 0], ["Fe", "2c", 0, 0, 0.5], ["Cr", "4i", 0.3758, 0, 0.7149], ["O", "4i", 0.2342, 0, 0.5627], ["O", "4i", 0.3127, 0, 0.9083], ["O", "8j", 0.0163, 0.2515, 0.3033]], "relaxed_in": "r²SCAN+U (U = 2.5 eV on Fe and 1 eV on Cr)", "starting_structure": "a calculated one, made by putting other elements into a structure from the Materials Project or the Crystallography Open Database and relaxing it with the learned potential PET-OMat"}, "ground_state": {"method": "r²SCAN+U", "program": "dft", "energy_above_hull_meV_per_atom": 56, "magnetic_order": "ferromagnetic", "kind_of_order_is_decided_in_this_method": false}, "notes_on_the_results": {"notes": ["The Born charges, as means over directions and each element's atoms, are 3.00 for Ba, 1.90 for Fe, 3.37 for Cr and −1.45 for O. A line's dipole needn't follow from the mean Born charges, since their principal values run from 2.11 to 3.88 for Ba, from −0.19 to 3.35 for Fe and from −4.06 to −0.34 for O.", "The remaining notes are on the crystal's structure and ground state.", "The magnetic order is undecided, since the lowest states are too close to rank with confidence.", "The gap depends on the order: in r²SCAN+U and on the same k-points, another state, with opposed spins and no net moment, has a gap that is 0.05 eV wider."]}, "run_times": {"this_property": ["r²SCAN+U finite-difference Γ-point phonons with their ground state, 2 runs (12 atoms, spin-polarised): 10 min (240 k-points) and 41 min (864 k-points) on 16 vCPUs (Intel Xeon).", "r²SCAN+U single point with Berry-phase polarisation, 23 runs (12 atoms, 320 k-points, spin-polarised): 14 to 98 s each on 16 vCPUs, summing to 21 min.", "HSE06 single point (12 atoms, 48 k-points, spin-polarised): 2.5 min on 16 vCPUs (Intel Xeon).", "HSE06 DFPT permittivity and Born charges with their ground state (12 atoms, 48 k-points, further k-points of its own for the field's response, spin-polarised): 6.7 min on 32 vCPUs (Intel Xeon).", "Together these used 24 vCPU-hours."]}}